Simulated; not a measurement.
{"formula": "Sr(OH)2·H2O", "space_group": "Pmc2_1", "property": "Pockels effect", "method": {"name": "r²SCAN perturbation theory for χ⁽²⁾, the Raman tensors and the Born charges, and r²SCAN+rVV10 finite displacements for the vibrations at Γ, in a clamped cell at 0 K and at low optical frequency", "program": "The DFT code, with our own scripts for combining those by Veithen, Gonze and Ghosez's formula", "known_error": "In our tests on ten bulk crystals with gaps over 1.5 eV in r²SCAN, a main entry was typically 16% from the measured one and 0.6 to 1.3 times it, but three or four times off against films of AlN and GaN, and other entries were rougher."}, "notes": ["r is in Voigt's notation, with x, y and z along a, b and c. Symmetry gives the entries that aren't listed, and all change sign in the inverted crystal.", "Each largest value is over all polarisations of the light and directions of the field. The field's sense, which isn't given, is the one that makes r positive, and its parts' signs follow that.", "A field E changes the refractive index n by −n³rE/2.", "The groups that contain hydrogen are held in one orientation here. In a real crystal such groups often turn or are disordered, which can average their share of the effect away.", "The remaining notes are on the crystal's structure and ground state.", "The gap in r²SCAN+rVV10 is typically 20 to 30% too narrow, by our tests."], "caution": "The crystal's structure or ground state is in some doubt; see the notes after the results.", "structure": {"cell": {"a": 3.646, "b": 6.117, "c": 6.578}, "sites": [["Sr", "2a", 0, 0.1317, 0], ["O", "2a", 0, 0.2837, 0.3767], ["O", "2b", 0.5, 0.0632, 0.7162], ["O", "2b", 0.5, 0.4426, 0.011], ["H", "2b", 0.5, 0.2029, 0.648], ["H", "2b", 0.5, 0.4696, 0.1556], ["H", "4c", 0.2091, 0.3766, 0.4245]], "relaxed_in": "r²SCAN+rVV10", "starting_structure": "a calculated one from the Materials Project"}, "values": {"largest_r_pm_per_V": 0.59, "largest_n3r_pm_per_V": 2.44, "largest_n3r_over_the_permittivity_along_the_field_pm_per_V": 0.36, "of_the_largest_r": {"light_polarised": "at θ = 45° from z and φ = 90° from x", "field": "at θ = 88° from z and φ = 90° from x", "electrons_part_pm_per_V": 0.26, "ions_part_pm_per_V": 0.33, "clamped_permittivity_along_the_field": 6.73, "vibrations_that_give_most": [{"frequency_cm-1": 224, "part_pm_per_V": 0.2, "kinetic_energy": "69% on O and 29% on Sr"}, {"frequency_cm-1": 218, "part_pm_per_V": -0.13, "kinetic_energy": "87% on O"}, {"frequency_cm-1": 3119, "part_pm_per_V": 0.11, "kinetic_energy": "96% on H"}]}, "r_pm_per_V": {"r42": -0.59, "r51": -0.42, "r13": -0.22, "r23": -0.14, "r33": 0.11}, "electrons_parts_pm_per_V": {"r42": -0.25, "r51": -0.14, "r13": -0.14, "r23": -0.25, "r33": -0.05}, "ions_parts_pm_per_V": {"r42": -0.34, "r51": -0.28, "r13": -0.09, "r23": 0.11, "r33": 0.16}, "refractive_indices_for_light_polarised": {"along a": 1.638, "along b": 1.615, "along c": 1.591}}, "ground_state": {"method": "r²SCAN+rVV10", "program": "dft", "energy_above_hull_meV_per_atom": 0, "magnetic_order": "none"}, "notes_on_the_results": {"notes": ["The electrons' response keeps r²SCAN's own gap, which is about 5.1 eV on its k-mesh, though a mesh can miss the band edges. The cell is clamped, as above its acoustic resonances, so the part that a piezoelectric strain adds is left out.", "The product n³r is largest for about the same light and field as r.", "The ratio of n³r to the clamped permittivity along the field is largest for about the same light and field as r.", "The remaining notes are on the crystal's structure and ground state.", "Learned potentials relaxed some other structures of this formula and put them higher, and DFT didn't calculate them, so one may still be lower."]}, "run_times": {"this_property": ["r²SCAN DFPT Raman tensors and χ⁽²⁾ with their ground state (16 atoms, 45 k-points, 96-point k-mesh for the density and further k-points of its own for the field's response): 24 s on 16 vCPUs (AMD EPYC).", "r²SCAN+rVV10 finite-difference Γ-point phonons with their ground state (16 atoms, 60 k-points): 45 s on 16 vCPUs (AMD EPYC).", "r²SCAN DFPT permittivity and Born charges with their ground state (16 atoms, 60 k-points, further k-points of its own for the field's response): 9 s on 16 vCPUs (AMD EPYC).", "Together these used 21 vCPU-minutes."]}}